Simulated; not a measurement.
{"formula": "Bi3V16O32", "space_group": "P1", "property": "magnetic ground state among collinear orders", "method": {"name": "r²SCAN+U (U = 1 eV on V)", "program": "dft", "known_error": "On oxides and halides with a U in our tests, it told rightly whether a magnet has a net moment or is an antiferromagnet in 158 of 184, missed measured ordered moments by 0.3 μB on average, and gave an order to 10 of 11 that really have none. Its competing phases and elements may have used any of our builds. Put on one zero, their energies agreed within 0.13 meV per atom in nine of ten, but about one magnetic run in fifty ended in another state."}, "notes": ["The moments are spins alone, and a site's is that within a sphere whose radius is about 0.4 of its atom's shortest bond.", "A label such as V1 counts that element's sites, in the structure's order.", "The values with spin–orbit coupling rest on a further run, with no atom moved and the spins started along c. All the others leave it out.", "The ground state's band edges weren't searched for again with spin–orbit coupling, so its gap with that may be too wide. The ground state's two gaps alone don't show whether spin–orbit coupling has inverted the bands.", "In our tests on oxides, the gap in r²SCAN with a U missed measured ones by 0.5 eV on average, and was about as often too wide as too narrow.", "With spin–orbit coupling a gap in r²SCAN+U is usually too narrow, unless the bands are inverted, so it needn't be nearer the real one than the gap without."], "caution": "Some of these results are doubtful; see the notes after them.", "structure": {"cell": {"a": 7.086, "b": 8.34, "c": 10.25, "alpha": 99.89, "beta": 99.17, "gamma": 96.52}, "sites": [["Bi", "1a", 0.0066, 0.009, 0.0095], ["Bi", "1a", 0.0146, 0.7591, 0.7317], ["Bi", "1a", 0.0279, 0.4983, 0.4607], ["V", "1a", 0.2024, 0.4494, 0.9522], ["V", "1a", 0.2044, 0.2005, 0.7076], ["V", "1a", 0.1996, 0.9545, 0.4532], ["V", "1a", 0.2049, 0.7039, 0.2031], ["V", "1a", 0.4867, 0.8233, 0.9896], ["V", "1a", 0.4918, 0.5753, 0.7389], ["V", "1a", 0.4897, 0.322, 0.486], ["V", "1a", 0.4935, 0.0765, 0.2366], ["V", "1a", 0.5397, 0.1856, 0.9838], ["V", "1a", 0.5377, 0.4316, 0.2313], ["V", "1a", 0.5375, 0.9353, 0.7292], ["V", "1a", 0.5415, 0.687, 0.4772], ["V", "1a", 0.8239, 0.3085, 0.7603], ["V", "1a", 0.8295, 0.5524, 0.0118], ["V", "1a", 0.8254, 0.0611, 0.5151], ["V", "1a", 0.8241, 0.8055, 0.2651], ["O", "1a", 0.0564, 0.2331, 0.8582], ["O", "1a", 0.053, 0.4945, 0.1008], ["O", "1a", 0.0586, 0.9746, 0.6148], ["O", "1a", 0.0569, 0.7182, 0.3632], ["O", "1a", 0.3013, 0.4285, 0.7868], ["O", "1a", 0.305, 0.1756, 0.5387], ["O", "1a", 0.3134, 0.6798, 0.0315], ["O", "1a", 0.3024, 0.9314, 0.2905], ["O", "1a", 0.3574, 0.5258, 0.5433], ["O", "1a", 0.351, 0.0154, 0.0371], ["O", "1a", 0.3587, 0.7735, 0.7946], ["O", "1a", 0.3775, 0.2797, 0.2954], ["O", "1a", 0.3853, 0.3658, 0.0466], ["O", "1a", 0.3906, 0.1147, 0.7937], ["O", "1a", 0.3884, 0.8578, 0.5447], ["O", "1a", 0.3981, 0.6086, 0.297], ["O", "1a", 0.6321, 0.901, 0.1692], ["O", "1a", 0.6388, 0.3957, 0.6712], ["O", "1a", 0.64, 0.651, 0.924], ["O", "1a", 0.6392, 0.1424, 0.4239], ["O", "1a", 0.6566, 0.2386, 0.1695], ["O", "1a", 0.6698, 0.9827, 0.9242], ["O", "1a", 0.6701, 0.7361, 0.6724], ["O", "1a", 0.6736, 0.4922, 0.4254], ["O", "1a", 0.7193, 0.5753, 0.1798], ["O", "1a", 0.7202, 0.333, 0.9263], ["O", "1a", 0.7286, 0.082, 0.6827], ["O", "1a", 0.7139, 0.8292, 0.4351], ["O", "1a", 0.9703, 0.7892, 0.104], ["O", "1a", 0.9697, 0.5325, 0.8556], ["O", "1a", 0.9735, 0.2777, 0.6096], ["O", "1a", 0.9733, 0.0148, 0.3682]], "relaxed_in": "r²SCAN+U (U = 1 eV on V)", "starting_structure": "a calculated one from the Materials Project"}, "values": {"magnetic_order": "ferromagnetic", "kind_of_order_is_decided_in_this_method": false, "net_moment_μB_per_formula_unit": 23.0, "magnetisation_T": 0.46, "site_moments_μB": {"V1": 0.92, "V2": 0.91, "V3": 0.91, "V4": 1.36, "V5": 0.93, "V6": 1.39, "V7": 1.37, "V8": 1.36, "V9": 1.38, "V10": 0.91, "V11": 1.38, "V12": 0.94, "V13": 0.91, "V14": 0.92, "V15": 1.0, "V16": 1.38, "O2": -0.06, "O5": -0.05, "O6": -0.04, "O7": -0.08, "O8": -0.04, "O12": -0.06, "O13": -0.08, "O14": -0.09, "O15": -0.06, "O16": -0.05, "O17": -0.05, "O18": -0.08, "O19": -0.06, "O20": -0.12, "O25": -0.06, "O26": -0.05, "O27": -0.04, "O28": -0.09, "O32": -0.06}, "with_spin_orbit": {"sizes_of_spin_moments_μB": {"V": {"from": 0.91, "to": 1.38}}, "net_spin_moment_μB_per_formula_unit": 22.87}, "without_it_on_the_same_k_points": {"sizes_of_spin_moments_μB": {"V": {"from": 0.91, "to": 1.39}}, "net_spin_moment_μB_per_formula_unit": 23.0}, "list_of_orders": [{"order": "parallel spins", "energy_meV_per_magnetic_atom": 0}, {"order": "spins opposed in none of the V8–V9 pairs at 2.94 Å, none of the V1–V2 pairs at 2.97 Å, all of the V1–V14 pairs at 2.99 Å, all of the V15–V3 pairs at 3.02 Å, none of the V11–V2 pairs at 3.42 Å, none of the V1–V5 pairs at 3.44 Å and none of the V1–V10 pairs at 3.45 Å", "energy_meV_per_magnetic_atom": 1.3}, {"order": "spins opposed in all of the V8–V9 pairs at 2.94 Å, none of the V1–V2 pairs at 2.97 Å, all of the V1–V14 pairs at 2.99 Å, all of the V15–V3 pairs at 3.02 Å, none of the V11–V2 pairs at 3.42 Å, none of the V1–V5 pairs at 3.44 Å and none of the V1–V10 pairs at 3.45 Å", "energy_meV_per_magnetic_atom": 2.2}]}, "ground_state": {"method": "r²SCAN+U", "program": "dft", "energy_above_hull_meV_per_atom": 13}, "notes_on_the_results": {"notes": ["By their coarse meshes of k-points, the list's energies can be several meV off.", "The magnetic order is undecided, since the lowest states are too close to rank with confidence. One of them has opposed spins and no net moment, and the values are for another.", "This is the lowest state found from 49 collinear starts. The list's distances and energies, per V, are from rougher runs with fewer k-points, on the structure relaxed from parallel spins. With the two compared states relaxed and with the full k-points, the best other state lies 0.8 meV per V higher. The gap depends on the order: in r²SCAN+U and on the same k-points, another state, with opposed spins and no net moment, has a gap that is 0.11 eV wider. The list leaves out further states, from +5.7 up.", "The electrons with a U may settle in several states, and this is the lowest that a search found in this cell."]}}